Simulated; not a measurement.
{"formula": "Fr2LiPuI6", "space_group": "Fm-3m", "property": "effective masses", "method": {"name": "r²SCAN+rVV10 without spin–orbit coupling or phonons, as the bare bands' conductivity masses, averaged over each edge's carriers at 300 K", "program": "The DFT code and BoltzTraP2 26.3.1"}, "notes": ["The distance to the next band is the least at one k-point, among the states within 0.1 eV of the edge.", "The masses are averaged over magnetic domains.", "The moments are held in their order, which a real crystal may have lost at 300 K. Another order, even of nearly the same energy, can halve or double a heavy mass.", "Values are capped at 50 mₑ. A heavier mass is only rough, and the interpolation's noise can make it far too light.", "In reality an actinide's 5f bands are much changed by spin–orbit coupling and by correlation, which are left out, so the figures for any edge that is made of them are only a rough guide.", "The remaining notes are on the crystal's structure and ground state.", "Nearly all the compounds of Fr from which the hull is built are copies of like elements' compounds, so a missing competing phase is likelier than usual.", "A partly filled 5f shell has several states in r²SCAN, and a calculation can end in one that is up to 0.1 eV per atom above the lowest, with another gap and another ranking of the magnetic orders.", "r²SCAN puts the filled 5f levels of plutonium too high and the empty ones too low, so the real gap may be much wider than r²SCAN's, as it was by 1.5 to 2 eV in our tests of three dioxides.", "With spin–orbit coupling a gap in r²SCAN+rVV10 is usually too narrow, so it needn't be nearer the real one than the gap without.", "r²SCAN+rVV10 can choose the wrong magnetic order, or give one to a crystal that really has none."], "caution": "Some of these results are doubtful; see the notes after them.", "structure": {"cell": {"a": 12.006}, "sites": [["Fr", "8c", 0.25, 0.25, 0.25], ["Li", "4a", 0, 0, 0], ["Pu", "4b", 0.5, 0.5, 0.5], ["I", "24e", 0.2448, 0, 0]], "relaxed_in": "r²SCAN+rVV10", "starting_structure": "a guess, made by putting other elements into another crystal's structure, with its cell estimated from like compounds, by learned potentials and a fit to DFT's volumes"}, "values": {"electron_mass_mₑ": 17, "electron_density_of_states_mass_mₑ": 8.8, "effective_density_of_conduction_states_at_300_K_per_cm3": 6.6e+20, "distance_to_the_next_conduction_band_of_its_spin_eV": 0.0, "hole_mass_mₑ": "over 50", "hole_density_of_states_mass_mₑ": 20, "effective_density_of_valence_states_at_300_K_per_cm3": 2.2e+21, "distance_to_the_next_valence_band_of_its_spin_eV": 0.2}, "ground_state": {"method": "r²SCAN+rVV10", "program": "dft", "energy_above_hull_meV_per_atom": 0, "magnetic_order": "antiferromagnetic", "kind_of_order_is_decided_in_this_method": false}, "notes_on_the_results": {"notes": ["Holes: 37000 mₑ in all directions. Their density-of-states mass, with all bands and valleys, is 19.9 mₑ. At the edge's own wavevector, the next band of its spin lies 0.20 eV lower. Among the states within 0.1 eV of the edge, that vertical distance is no smaller.", "HSE06 puts a band edge in another valley, so the masses may differ from these.", "The gap of these bands, 1.04 eV, is well under HSE06's, 2.92, so their edges may be other states than the real ones, or have other shapes.", "The magnetic cell is twice as large as the crystal's primitive cell. That folds the bands, so the next band can be the same one, brought from another wavevector.", "A check of the slopes at some points suggests that the interpolation makes the electrons about 9% too heavy.", "The remaining notes are on the crystal's structure and ground state.", "The ground state's moments on plutonium are the spins alone, without the orbital moments that spin–orbit coupling brings. The real moments on plutonium, and their order, may be quite different, or they may vanish.", "The magnetic order is undecided, since the orders that were compared may have ended in different structures or states.", "A distortion to a lower symmetry shifts atoms by up to 0.01 Å, which is averaged out in the structure that is given.", "The ground state's band edges weren't searched for again with spin–orbit coupling, so its gap with that may be too wide."], "on_the_method": {"known_error": "We have no test on magnets or on bands as narrow as its electrons' and holes', whose masses depend strongly on the functional, and whose real carriers often hop as small polarons."}}, "run_times": {"this_property": ["r²SCAN+rVV10 single point with band energies, 5 runs (20 atoms, 63 k-points, spin-polarised): from 58 s (bands at 18 k-points) to 14 min (bands at 320 k-points) on 16 vCPUs, summing to 30 min.", "BoltzTraP2, band interpolation and Boltzmann transport (20 atoms, 12 bands, 67 irreducible k-points): 3 s on 4 vCPUs (Intel Xeon).", "Together these used 8.0 vCPU-hours."]}}